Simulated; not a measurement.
{"formula": "Sr6AlMo3O14", "space_group": "C2", "property": "refractive index and optical absorption", "method": {"name": "r²SCAN+U by independent particles, moved to HSE06's gap, without excitons, local fields, phonons or spin–orbit coupling", "program": "dft", "known_error": "We have no test on magnets, and in our tests on 54 other crystals with direct gaps over 1.2 eV, it missed the refractive index measured below the gap by 3% on average."}, "notes": ["Those differ slightly, which adds to the error of any difference between the runs, and can by itself fail a check.", "In a magnet one shift for all transitions is crude, and those within an ion's own shell, which colour many such crystals, are missing.", "The onsets share the error of HSE06's gap. In our one test on a magnet of a 4d or 5d metal HSE06's gap was about 2 eV wider than the measured one, and in 44 magnetic insulators of 3d metals it missed by 0.7 eV on average.", "The remaining notes are on the crystal's structure and ground state.", "The gap in r²SCAN+U may be too narrow, but a U on Mo or W can also open a gap in a crystal that is really a metal.", "r²SCAN+U can choose the wrong magnetic order, or give one to a crystal that really has none.", "With a U, an order of the d orbitals can distort a crystal far more than it really does."], "caution": "Some of these results are doubtful; see the notes after them.", "structure": {"cell": {"a": 5.559, "b": 20.547, "c": 5.56, "beta": 90.8}, "sites": [["Sr", "2a", 0, 0, 0], ["Sr", "2a", 0, 0.176, 0], ["Sr", "2a", 0, 0.3741, 0], ["Sr", "2b", 0, 0.5006, 0.5], ["Sr", "2b", 0, 0.6764, 0.5], ["Sr", "2b", 0, 0.8695, 0.5], ["Al", "2a", 0, 0.5836, 0], ["Mo", "2a", 0, 0.7769, 0], ["Mo", "2b", 0, 0.0853, 0.5], ["Mo", "2b", 0, 0.2803, 0.5], ["O", "2a", 0, 0.4913, 0], ["O", "2a", 0, 0.6787, 0], ["O", "2a", 0, 0.8782, 0], ["O", "2b", 0, 0.1782, 0.5], ["O", "2b", 0, 0.3815, 0.5], ["O", "2b", 0, 0.9912, 0.5], ["O", "4c", 0.2082, 0.7772, 0.7164], ["O", "4c", 0.2235, 0.2784, 0.795], ["O", "4c", 0.2431, 0.5865, 0.2461], ["O", "4c", 0.2489, 0.586, 0.7561]], "relaxed_in": "r²SCAN+U (U = 2.7 eV on Mo)", "starting_structure": "a guess, made by putting other elements into another crystal's structure, and relaxing or resizing it with learned potentials"}, "values": {"refractive_index_at_long_wavelengths": 2.47, "electronic_permittivity": 6.14, "refractive_index_at_589_nm": 1.73, "refractive_index_at_589_nm_by_polarisation": {"at 44° from a": 1.05, "along b": 1.26, "at 43° from c": 2.88}, "birefringence_at_long_wavelengths": 0.36, "birefringence_at_589_nm": 1.831, "abbe_number": null, "onset_of_direct_absorption_at_1_per_μm_eV": 1.37, "onset_above_band_gap_eV": 0.11, "onset_of_direct_absorption_at_10_per_μm_eV": 1.46, "direct_absorption_at_589_nm_per_μm": 7.4, "efficiency_of_an_ideal_solar_cell_0.5_μm_thick_by_direct_absorption_percent": 29.9}, "ground_state": {"method": "r²SCAN+U", "program": "dft", "energy_above_hull_meV_per_atom": 4, "magnetic_order": "antiferromagnetic"}, "notes_on_the_results": {"notes": ["Every transition is moved up by 0.11 eV, which makes the least direct gap 1.35 eV, as in HSE06. The band gap in HSE06 is 1.27 eV, and without phonons nothing is absorbed between the two.", "The transition across r²SCAN+U's least direct gap is weak: its Kane energy 2|p|²/m is 0.01 eV, as a mean over polarisations. That is summed over the 2 transitions within about 0.03 eV of the lowest. The first transition at that point whose mean Kane energy is 1 eV or more lies 0.12 eV higher.", "Some polarisation reaches 1 per μm at 1.35 eV, and at 2.00 eV all of them do, a spread of 0.64 eV. The first polarisation lies along b and the last at 41° from c, 89° apart.", "Up to 8 eV, the mean ε₂, smoothed, has peaks of 7.8 at 1.6 eV, 2.2 at 2.3 eV, 2.5 at 3.1 eV and 2.8 at 5.2 eV.", "Light of 589 nm lies above the direct gap, so the index there is the real part of a complex one, which we haven't tested and which can change fast with the wavelength. The mean index doesn't rise from 656 nm to 486, where it is 1.98 and 1.88, so it has no Abbe number.", "The mean indices, the absorption, its onsets and the efficiency are from n and k averaged over the three principal polarisations, whose permittivities are the eigenvalues of the complex tensor. The electronic permittivity is the mean of those eigenvalues in the static limit, and so needn't be the mean index squared. At 589 nm the three polarisations have indices of 1.05, 1.26 and 2.88, and coefficients 4πk/λ of 14, 1.8 and 5.9 per μm. The onsets that are given for single polarisations are for linear ones, which needn't be these. Where the polarisations differ much, a real film or powder can be far from their mean, depending on its grains' size and orientation.", "Sunlight (AM1.5G) offers 36.9 mA/cm² above the band gap of 1.27 eV, of which a film 500 nm thick on a mirror, with no reflection at its front, absorbs 33.6 by direct transitions. With only the radiative loss of a perfect absorber with that gap, a film's efficiency would be 29.9%.", "HSE06 can hold up moments and open a false gap in a compound of a 4d or 5d metal that is really a metal, as many ruthenates and molybdates are.", "The remaining notes are on the crystal's structure and ground state.", "The crystal's relaxation began in space group Amm2 with 24 atoms in the primitive cell, and didn't keep that symmetry."]}, "run_times": {"this_property": ["HSE06 single point with band energies (48 atoms, 18 k-points, bands at 7 k-points, spin-polarised): 4.2 min on 32 vCPUs (AMD EPYC).", "PBEsol+U single point, 2 runs (48 atoms, 6 k-points, spin-polarised): 31 to 36 s each on 4 vCPUs (AMD EPYC).", "PBEsol+U search for the lowest filling of the orbitals (48 atoms, 6 k-points, spin-polarised, light settings): 4.5 min on 4 vCPUs (AMD EPYC).", "HSE06 single point with band energies (48 atoms, 18 k-points, bands at 7 k-points, spin-polarised): 20 min on 32 vCPUs (AMD EPYC).", "r²SCAN+U single point with independent-particle optics (48 atoms, 96 k-points, 228 empty bands, spin-polarised): 2.5 h on 32 vCPUs (AMD EPYC).", "r²SCAN+U single point with independent-particle optics (48 atoms, 96 k-points, 1 k-point for the optics, 151 empty bands, spin-polarised): 8.9 min on 16 vCPUs (AMD EPYC).", "Together these used 94 vCPU-hours."]}}